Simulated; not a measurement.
{"formula": "C12H16F4O4", "space_group": "P-1", "property": "Bader charges", "method": {"name": "r²SCAN+rVV10, with Bader's analysis of the density", "program": "our DFT code", "known_error": "In our tests on over 100 crystals, our DFT code's and VASP's mean charges of an element differed by 0.01 e in the median, and by about 0.3 e at most, in perchlorates, where our DFT code's match a calculation with all the electrons."}, "notes": ["Sites are numbered by element in the order of the structure's list, and are given only where an element's atoms differ by 0.05 e or more.", "A Bader charge is not an oxidation state: in a salt it's usually smaller, and in an alloy it also counts how the atoms share the space.", "Our own script averages the atoms' charges, and gives any maximum of the density on a bond between two like atoms of a non-metal or metalloid to those atoms.", "The remaining notes are on the crystal's structure and ground state.", "In a crystal of molecules, the gap in r²SCAN+rVV10 was typically 35 to 45% narrower than by G₀W₀ in our tests."], "values": {"mean_charges_e": {"C": 0.54, "H": 0.06, "O": -1.19, "F": -0.68}, "charges_of_unlike_sites_e": {"C1": 0.04, "C2": 1.13, "C3": 0.01, "C4": 0.01, "C5": 1.65, "C6": 0.4, "H1": 0.03, "H2": 0.12, "H3": 0.04, "H4": 0.05, "H5": 0.07, "H6": 0.03, "H7": 0.08, "H8": 0.08, "O1": -1.23, "O2": -1.15}, "mean_basin_volumes_Å3": {"C": 6.7, "H": 5.8, "O": 15.6, "F": 15.1}}, "structure": {"cell": {"a": 5.757, "b": 6.029, "c": 9.369, "alpha": 96.46, "beta": 101.67, "gamma": 108.11}, "sites": [["C", "2i", 0.002, 0.4233, 0.1458], ["C", "2i", 0.0977, 0.7697, 0.7673], ["C", "2i", 0.1171, 0.3215, 0.0313], ["C", "2i", 0.2099, 0.4973, 0.9331], ["C", "2i", 0.2, 0.6305, 0.2616], ["C", "2i", 0.3987, 0.2424, 0.5709], ["H", "2i", 0.0295, 0.838, 0.0379], ["H", "2i", 0.0404, 0.1507, 0.2789], ["H", "2i", 0.271, 0.2679, 0.0871], ["H", "2i", 0.2861, 0.4172, 0.8519], ["H", "2i", 0.2327, 0.295, 0.5603], ["H", "2i", 0.3617, 0.6555, 1.0006], ["H", "2i", 0.3625, 0.0678, 0.6002], ["H", "2i", 0.4615, 0.2419, 0.4689], ["O", "2i", 0.1699, 0.8135, 0.3057], ["O", "2i", 0.4082, 0.5801, 0.3115], ["F", "2i", 0.1778, 0.6785, 0.6527], ["F", "2i", 0.305, 0.9489, 0.8558]], "relaxed_in": "r²SCAN+rVV10", "starting_structure": "a measured one from the Crystallography Open Database"}, "ground_state": {"method": "r²SCAN+rVV10", "program": "our DFT code", "energy_above_hull_meV_per_atom": 214, "magnetic_order": "none"}, "notes_on_the_results": {"notes": ["The remaining notes are on the crystal's structure and ground state.", "Its volume ends 10% smaller than in the measured structure from which it began. The calculation leaves out thermal and zero-point expansion."]}, "run_times": {"this_property": ["Our DFT code, r²SCAN+rVV10 single point with Bader charges (36 atoms, 144 k-points): 23 s on 16 vCPUs (AMD EPYC)."]}}